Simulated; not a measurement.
{"formula": "S4I2O15", "space_group": "P1", "property": "electric field gradients and quadrupole couplings", "method": {"name": "r²SCAN+rVV10", "program": "dft", "known_error": "In our tests on 74 crystals, 83 quadrupole couplings of various elements lay typically 10% from the measured ones, and within 25% four times in five, though small ones can be far off."}, "notes": ["The gradients are for atoms at rest. Vzz is the tensor's principal value of largest size. A coupling is the size of eQVzz/h, for the isotope's tabulated quadrupole moment Q (Stone, IAEA, INDC(NDS)-0833, 2021). A site's number counts its element's sites in the structure's order.", "Spin–orbit coupling is left out, which can move the gradients at and beside I. In our tests it moved some heavy elements' by next to nothing, and Bi's in Bi₂Se₃ by over half.", "The remaining notes are on the crystal's structure and ground state.", "The gap in r²SCAN+rVV10 is typically 20 to 30% too narrow, by our tests."], "caution": "Some of these results are doubtful; see the notes after them.", "values": {"sites": {"S1": {"Vzz_1e21_V_per_m2": -8.14, "asymmetry": 0.89, "isotope": "33S", "quadrupole_coupling_size_MHz": 13.7, "highest_NQR_line_MHz": 7.67}, "S2": {"Vzz_1e21_V_per_m2": 6.04, "asymmetry": 0.98, "isotope": "33S", "quadrupole_coupling_size_MHz": 10.1, "highest_NQR_line_MHz": 5.82}, "S3": {"Vzz_1e21_V_per_m2": -5.97, "asymmetry": 0.78, "isotope": "33S", "quadrupole_coupling_size_MHz": 10.0, "highest_NQR_line_MHz": 5.49}, "S4": {"Vzz_1e21_V_per_m2": -8.77, "asymmetry": 0.59, "isotope": "33S", "quadrupole_coupling_size_MHz": 14.7, "highest_NQR_line_MHz": 7.78}, "I1": {"Vzz_1e21_V_per_m2": -217, "asymmetry": 0.11, "Vzz_axis": "at 86° to its shortest bond (to O)", "isotope": "127I", "quadrupole_coupling_size_MHz": 3603, "highest_NQR_line_MHz": 1078}, "I2": {"Vzz_1e21_V_per_m2": -209, "asymmetry": 0.1, "Vzz_axis": "at 86° to its shortest bond (to O)", "isotope": "127I", "quadrupole_coupling_size_MHz": 3474, "highest_NQR_line_MHz": 1040}, "O1": {"Vzz_1e21_V_per_m2": 11.8, "asymmetry": 0.06, "isotope": "17O", "quadrupole_coupling_size_MHz": 7.3, "highest_NQR_line_MHz": 2.19}, "O2": {"Vzz_1e21_V_per_m2": 11.8, "asymmetry": 0.06, "isotope": "17O", "quadrupole_coupling_size_MHz": 7.29, "highest_NQR_line_MHz": 2.18}, "O3": {"Vzz_1e21_V_per_m2": 14.2, "asymmetry": 0.43, "isotope": "17O", "quadrupole_coupling_size_MHz": 8.76, "highest_NQR_line_MHz": 2.54}, "O4": {"Vzz_1e21_V_per_m2": 14.5, "asymmetry": 0.68, "isotope": "17O", "quadrupole_coupling_size_MHz": 8.96, "highest_NQR_line_MHz": 2.5}, "O5": {"Vzz_1e21_V_per_m2": 13.5, "asymmetry": 0.17, "isotope": "17O", "quadrupole_coupling_size_MHz": 8.34, "highest_NQR_line_MHz": 2.49}, "O6": {"Vzz_1e21_V_per_m2": 14.9, "asymmetry": 0.47, "isotope": "17O", "quadrupole_coupling_size_MHz": 9.2, "highest_NQR_line_MHz": 2.65}, "O7": {"Vzz_1e21_V_per_m2": 17.0, "asymmetry": 0.78, "isotope": "17O", "quadrupole_coupling_size_MHz": 10.5, "highest_NQR_line_MHz": 2.89}, "O8": {"Vzz_1e21_V_per_m2": 17.5, "asymmetry": 0.79, "isotope": "17O", "quadrupole_coupling_size_MHz": 10.8, "highest_NQR_line_MHz": 2.97}, "O9": {"Vzz_1e21_V_per_m2": 11.9, "asymmetry": 0.1, "isotope": "17O", "quadrupole_coupling_size_MHz": 7.34, "highest_NQR_line_MHz": 2.2}, "O10": {"Vzz_1e21_V_per_m2": 13.0, "asymmetry": 0.29, "isotope": "17O", "quadrupole_coupling_size_MHz": 8.06, "highest_NQR_line_MHz": 2.38}, "O11": {"Vzz_1e21_V_per_m2": 16.8, "asymmetry": 0.75, "isotope": "17O", "quadrupole_coupling_size_MHz": 10.4, "highest_NQR_line_MHz": 2.88}, "O12": {"Vzz_1e21_V_per_m2": 11.7, "asymmetry": 0.16, "isotope": "17O", "quadrupole_coupling_size_MHz": 7.26, "highest_NQR_line_MHz": 2.17}, "O13": {"Vzz_1e21_V_per_m2": 15.6, "asymmetry": 0.6, "isotope": "17O", "quadrupole_coupling_size_MHz": 9.64, "highest_NQR_line_MHz": 2.72}, "O14": {"Vzz_1e21_V_per_m2": 11.9, "asymmetry": 0.17, "isotope": "17O", "quadrupole_coupling_size_MHz": 7.37, "highest_NQR_line_MHz": 2.2}, "O15": {"Vzz_1e21_V_per_m2": 11.8, "asymmetry": 0.17, "isotope": "17O", "quadrupole_coupling_size_MHz": 7.33, "highest_NQR_line_MHz": 2.19}}}, "structure": {"cell": {"a": 5.309, "b": 6.693, "c": 8.983, "alpha": 96.04, "beta": 94.38, "gamma": 109.51}, "sites": [["S", "1a", 0, 0, 0], ["S", "1a", 0.162, 0.5359, 0.6264], ["S", "1a", 0.5729, 0.0429, 0.402], ["S", "1a", 0.815, 0.558, 0.046], ["I", "1a", 0.2999, 0.0287, 0.7165], ["I", "1a", 0.4944, 0.5532, 0.3293], ["O", "1a", 0.0551, 0.0684, 0.1579], ["O", "1a", 0.0734, 0.5507, 0.0235], ["O", "1a", 0.1487, 0.5391, 0.4578], ["O", "1a", 0.2467, 0.9646, 0.9402], ["O", "1a", 0.2985, 0.3954, 0.6731], ["O", "1a", 0.3236, 0.0275, 0.4791], ["O", "1a", 0.3864, 0.7648, 0.696], ["O", "1a", 0.4686, 0.8293, 0.2814], ["O", "1a", 0.5711, 0.3879, -0.0082], ["O", "1a", 0.6168, 0.2099, 0.3071], ["O", "1a", 0.7731, 0.7573, 0.9732], ["O", "1a", 0.7922, 0.0402, 0.5029], ["O", "1a", 0.8282, 0.6293, 0.2189], ["O", "1a", 0.8826, 0.1057, 0.9005], ["O", "1a", 0.9072, 0.5212, 0.674]], "relaxed_in": "r²SCAN+rVV10", "starting_structure": "a calculated one from the Materials Project"}, "ground_state": {"method": "r²SCAN+rVV10", "program": "dft", "energy_above_hull_meV_per_atom": 0, "magnetic_order": "none"}, "notes_on_the_results": {"notes": ["By Löwdin's projections, I1's p orbital along the axis of Vzz holds 1.97 electrons, and the two across it 0.76 each on average; I2's p orbital along the axis of Vzz holds 1.97 electrons, and the two across it 0.78 each on average. These counts move charge from anions to cations, so they compare only between sites with like neighbours, and to about 0.03 electron. In our tests such counts followed large changes of a gradient, but not always those of about 10%.", "Where the asymmetry is near 1, Vzz's sign and axis say little."]}, "run_times": {"this_property": ["r²SCAN+rVV10 single point with electric field gradients (21 atoms, 140 k-points): 31 s on 16 vCPUs (Intel Xeon).", "r²SCAN+rVV10 single point (21 atoms, 140 k-points): 29 s on 16 vCPUs (AMD EPYC).", "Together these used 16 vCPU-minutes."]}}